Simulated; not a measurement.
{"material": "amorphous Hf₃₁Al₂₈Ta₂₁Si₂₀ oxide", "family": "amorphous high-κ oxides", "design": {"base": "Hf", "second": "Si", "second_percent": 20, "third": "Al", "third_percent": 28, "fourth": "Ta", "fourth_percent": 21, "nitrogen": 0}, "nominal_atomic_percent": {"Al": 9.44, "Hf": 10.46, "O": 66.27, "Si": 6.75, "Ta": 7.08}, "method": "The learned potential PET-MAD-S 1.6 cooled 6 melts of about 99 atoms (starting temperature 3800 to 4400 K) at 83 to 96 K/ps, with its pressure corrected to DFT's, to 45% of their starting temperature, and then to 300 K in a few ps. r²SCAN+rVV10 then relaxed each glass's atoms and volume at 0 K. Springs kept the hot anions from pairing. So fast a quench leaves more disorder than a real glass has, and the composition may really crystallise or unmix. VASP then calculated the cells in r²SCAN+rVV10 at one k-point, without spin. A cell counts as relaxed if no force is over 0.15 eV/Å. A learned potential proposes how the ions follow a strain or a field, and directions in which it slides are pinned. That can leave one cell's modulus a fifth too high. The moduli are Voigt's averages, an upper bound. Neighbours are counted within 1.32 times the cation's usual distance to its three nearest anions, and their means are over the cations. The mean bond length averages each kind of bond's median. The formation energy is from the elements' crystals and molecules, whose runs had their own cutoff and k-meshes, with no correction. The electrons' responses are plain r²SCAN's. The spectrum is of independent electrons on a finer mesh, with the empty bands raised by HSE06's shift. Tauc's line is fitted where α is 30,000 to 200,000 per cm, and no gap is given where it ends well below the cells' lowest transitions. The index is at 633 nm, from ε∞ in a finite field, with that spectrum's dispersion.", "check_against_measurements": {"summary": "Against measurements on dense films and bulk glasses of oxides and oxynitrides, this method's mean error, and its root-mean-square error in a change, were: density 1% low and 5% (45 cases); Young's modulus 18% low and 21% (29 cases); index 1% high and 3% (34 cases); dielectric constant κ 3% low and 37% (76 cases); Tauc gap 13% low and 23% (31 cases, and 1 with no value). Over amorphous materials of all sorts, they were 1% high and 2% for 50 bond lengths, and 1% high and 13% for 53 coordination numbers. No formation energy or thermal conductivity was compared.", "properties": {"density": {"bar": "met", "least_change_taken_as_resolved": "12%"}, "Young's modulus": {"bar": "missed, with an error in a change of 21% (23% among films), against a bar of 11% and 64% for predicting no change", "least_change_taken_as_resolved": "26%"}, "refractive index": {"bar": "missed, with an error in a change of 4.1% among films, against a bar of 3.5% and 19% for predicting no change", "least_change_taken_as_resolved": "7%"}, "dielectric constant κ": {"bar": "missed, with an error in a change of 37% (45% among films), against a bar of 15% and 90% for predicting no change", "least_change_taken_as_resolved": "57%"}, "Tauc gap": {"bar": "missed, with an error in a change of 23%, against a bar of 9% and 39% for predicting no change", "least_change_taken_as_resolved": "26%"}, "mean bond length": {"bar": "missed, with an error in a change of 2.7% among films, against a bar of 2% and 22% for predicting no change", "least_change_taken_as_resolved": "4%"}, "mean coordination number": {"bar": "missed, with an error in a change of 13% (15% among films), against a bar of 10% and 69% for predicting no change", "least_change_taken_as_resolved": "17%"}}}, "density_g_per_cm3": {"mean": 6.078, "standard_error": 0.075, "cells": 6}, "youngs_modulus_gpa": {"mean": 112.538, "standard_error": 4.881, "cells": 6}, "refractive_index": {"mean": 1.852, "standard_error": 0.012, "cells": 4}, "static_dielectric_constant": {"mean": 10.993, "standard_error": 0.741, "cells": 4}, "tauc_gap_ev": {"mean": 5.323, "standard_error": 0.122, "cells": 4}, "mean_coordination": {"mean": 5.215, "standard_error": 0.069, "cells": 6}, "mean_bond_length_angstrom": {"mean": 1.928, "standard_error": 0.009, "cells": 6}, "formation_energy_ev_per_atom": {"mean": -3.259, "standard_error": 0.008, "cells": 6}, "reuss_lower_bound_on_youngs_modulus_gpa": 100.991, "neighbours": {"Al": {"O": {"number": 4.571, "median_distance_angstrom": 1.805}}, "Hf": {"O": {"number": 6.274, "median_distance_angstrom": 2.104}}, "O": {"Al": {"number": 0.651, "median_distance_angstrom": 1.805}, "Hf": {"number": 0.99, "median_distance_angstrom": 2.104}, "Si": {"number": 0.407, "median_distance_angstrom": 1.63}, "Ta": {"number": 0.606, "median_distance_angstrom": 1.971}}, "Si": {"O": {"number": 4.0, "median_distance_angstrom": 1.63}}, "Ta": {"O": {"number": 5.667, "median_distance_angstrom": 1.971}}}, "spectrum": {"note": "Near and below the gap it includes the defect states that so fast a quench leaves.", "photon_energy_ev": [4.3, 4.8, 5.3, 5.8, 6.3, 6.8, 7.3, 7.8, 8.3], "epsilon_2": [0.0, 0.002, 0.033, 0.255, 0.954, 1.884, 2.588, 3.106, 3.346]}, "notes_on_the_results": {"remarks": ["HSE06's highest filled and lowest empty levels at Γ, which may be a defect's, lie 5.47, 5.69, 5.26, 4.87 eV apart in the cells. It puts the six levels on each side of the gap 1.14 eV further apart, on average, than r²SCAN does.", "Tauc's line is fitted to the cells' mean r²SCAN spectrum of independent electrons, raised by that much, where α is 30,000 to 200,000 cm⁻¹. α first reaches 10,000 cm⁻¹ at 5.55 eV and 100,000 cm⁻¹ at 6.20 eV.", "The cells' own indices are 1.832, 1.879, 1.831, 1.866, and those cells' mean density is 6.024 g/cm³."]}, "run_times": ["melt and quench on the learned potential PET-MAD-S 1.6 (with VASP's single points, to correct its pressure), 6 runs (98 to 103 atoms): 5,351 to 8,874 s each on 4 vCPUs (AMD EPYC).", "r²SCAN+rVV10 relaxation in VASP, 6 runs (98 to 103 atoms): 341 to 1,074 s each on 16 vCPUs (AMD EPYC, Intel Xeon).", "r²SCAN response to a field in VASP, 4 runs (98 atoms): 947 to 2,157 s each on 16 vCPUs (AMD EPYC, Intel Xeon).", "r²SCAN+rVV10 force constants in VASP, 4 runs (98 atoms): 377 to 840 s each on 16 vCPUs (AMD EPYC, Intel Xeon).", "r²SCAN+rVV10 elastic constants in VASP, 6 runs (98 to 103 atoms): 811 to 1,548 s each on 16 vCPUs (AMD EPYC, Intel Xeon).", "HSE06 levels in VASP, 4 runs (98 atoms): 159 to 214 s each on 16 vCPUs (AMD EPYC, Intel Xeon).", "r²SCAN optical spectrum in VASP, 4 runs (98 atoms): 332 to 738 s each on 16 vCPUs (AMD EPYC, Intel Xeon).", "r²SCAN response to a field in VASP (again, by damped steps, as the Born charges had missed their sum rule) (98 atoms): 1,974 s on 16 vCPUs (AMD EPYC)."]}